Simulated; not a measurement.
{"formula": "La3RhAl3Ge2", "space_group": "P-62m", "property": "optical response and colour of a metal", "method": {"name": "r²SCAN", "program": "dft", "known_error": "In our tests on 21 metals, its reflectance near 633 nm missed the measured one by 4 percentage points in the median, but by 19 to 28 in copper, TiN and AuAl₂, and in an earlier test by 38 in VN."}, "notes": ["The spectrum is that of independent particles, without local fields or spin–orbit coupling. The free electrons' damping isn't calculated, but taken as 0.1 eV. The transitions between bands are smeared by 0.1 eV, and their lifetimes, which would smooth peaks and dips, are left out.", "A reflectance is a flat surface's at normal incidence, and the colour is that of its mirror reflection in daylight. They and ε are means over polarisations. The film is free-standing and has that mean ε, and the sunlight is AM1.5G. The sphere is far smaller than the wavelength, and a value for a range is a mean over photon energy. The dip is the lowest clear local minimum from 390 to 750 nm, and its place is only rough.", "r²SCAN misplaces the f levels of La, so the transitions from or to them are unreliable.", "The lowest plasmon is taken as the first energy at which ε₁ rises through zero with an ε₂ under 2, or under 5 if that zero is sharp. The strongest peak of energy loss can lie far higher. Over 8 eV ε₁ often grazes zero, so the plasmon can be many eV wide, and another zero could have counted. Its energy hasn't been tested against measurement."], "structure": {"cell": {"a": 7.295, "c": 4.405}, "sites": [["La", "3f", 0.4098, 0, 0], ["Rh", "1a", 0, 0, 0], ["Al", "3g", 0.7815, 0, 0.5], ["Ge", "2d", "1/3", "2/3", 0.5]], "relaxed_in": "r²SCAN", "starting_structure": "a calculated one from the Alexandria database"}, "values": {"unscreened_plasma_energy_of_free_electrons_eV": 2.45, "least_unscreened_plasma_energy_over_polarisations_eV": 2.21, "polarisation_of_plasmon_and_onset": "along c", "lowest_plasmon_eV": 13.97, "interband_onset_eV": null, "reflectance_percent": {"450 nm": 49, "550 nm": 52, "633 nm": 52, "650 nm": 52}, "permittivity_at_633_nm": {"ε1": 11, "ε2": 24}, "dip_in_reflectance": {"wavelength_nm": 450, "reflectance_percent": 49}, "interband_ε2": {"0.5 eV": 6.0, "0.75 eV": 17, "1 eV": 20, "1.25 eV": 19, "1.5 eV": 26, "2 eV": 25, "3 eV": 20, "5 eV": 7.8}, "colour_CIELAB": {"L*": 77, "a*": -1, "b*": 2, "C*": 2}, "sunlight_absorbed_by_an_opaque_piece_percent": 49, "daylight_through_a_10_nm_film_percent": 19, "width_of_hyperbolic_range_eV": 0.0, "absorption_of_a_small_sphere_in_water_um2_per_um3": {"400 to 700 nm": 11, "700 to 1350 nm": 3.4}, "mean_interband_ε2_from_800_to_2500_nm": 18}, "ground_state": {"method": "r²SCAN", "program": "dft", "energy_above_hull_meV_per_atom": 55, "magnetic_order": "none"}, "notes_on_the_results": {"notes": ["The free electrons' plasma energy is 2.45 eV (2.2 across c and 2.9 along c). The plasmon is given for light polarised along c, where the crystal conducts best. That polarisation's ε₁ first rises through zero at 0.50 eV, but with an ε₂ of 7.0 that is too damped to count as a plasmon. The lowest zero that is sharp, or has little loss, is the plasmon at 13.97 eV.", "Up to 8 eV, the mean ε₂ of the transitions between bands has a local peak of 26 at 1.6 eV. For light polarised along c, the ε₂ of the transitions between bands is already over 1 at 0.3 eV, the lowest energy that is looked at, so no onset is given. A clear window, in which it stays under 1 just above the plasmon, is looked for only where the plasmon lies under 5 eV.", "At 633 nm, by axis, ε is 14 + 29i across c and 4.6 + 15i along c. Depending on the polarisation, it reflects 55% across c and 44% along c, a contrast of 11 points.", "The absorption of a small sphere of it in water has no strong, clear peak between 0.5 and 5 eV, but rises to 63 μm² per μm³ by 5 eV. The sphere's plasmon needs ε₁ near −3.5 and a small ε₂.", "From 3.05 eV to 3.25 eV, ε₁ is negative for one polarisation and positive for another, and that is the widest of several such stretches. But to count as hyperbolic it has to be larger in size than ε₂ in both, and no such range is 0.05 eV wide. Within that stretch it comes nearest at 3.15 eV, where ε is −2.5 + 19i across c and 2.4 + 18i along c."]}, "run_times": {"this_property": ["r²SCAN single point with independent-particle optics (9 atoms, 360 k-points, 144 bands, k·p interpolation between the k-points): 1.8 min on 4 vCPUs (AMD EPYC)."]}}